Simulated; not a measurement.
{"formula": "NbMnPt2", "space_group": "P4/mmm", "property": "plasma frequency and Fermi velocity", "method": {"name": "r²SCAN", "program": "The DFT code and BoltzTraP2 26.3.1", "known_error": "In our tests on 28 metals, its plasma frequencies missed the measured ones by 13% in the median and were mostly too high, most of all in the magnets Fe and FeSn, at 1.7 and 2.6 times the measured."}, "notes": ["BoltzTraP2 interpolated the bands from 294 irreducible k-points. The sums over the Fermi surface are at 300 K, without spin–orbit coupling. The plasma frequency is Drude's, unscreened. All electrons are taken to have one mean free path λ, which isn't calculated. Correlations that make electrons heavier are left out.", "These are the figures of the magnetic order that is given, and can change much with that order.", "The remaining notes are on the crystal's structure and ground state.", "r²SCAN can give a metal moments that are too large, or that the real one lacks, and can choose the wrong order."], "values": {"plasma_frequency_eV": 4.08, "rms_fermi_velocity_1e5_m_per_s": 6.07, "resistivity_times_mean_free_path_1e-16_ohm_m2": 20.1, "lowest_plasma_frequency_eV": 3.81, "highest_plasma_frequency_eV": 4.58, "resistivity_times_mean_free_path_along_best_axis_1e-16_ohm_m2": 17.7, "resistivity_times_mean_free_path_along_worst_axis_1e-16_ohm_m2": 21.6, "spin_polarisation_of_current_percent": -65}, "structure": {"cell": {"a": 3.917, "c": 3.969}, "sites": [["Nb", "1a", 0, 0, 0], ["Mn", "1c", 0.5, 0.5, 0], ["Pt", "2e", 0, 0.5, 0.5]], "relaxed_in": "r²SCAN", "starting_structure": "a calculated one from the Alexandria database"}, "ground_state": {"method": "r²SCAN", "program": "dft", "energy_above_hull_meV_per_atom": 115, "magnetic_order": "ferrimagnetic"}, "notes_on_the_results": {"notes": ["The plasma frequency is 3.81 eV in the ab plane and 4.58 along c, with a root mean square of 4.08.", "The resistivity times λ is 21.6 × 10⁻¹⁶ Ω m² in the ab plane and 17.7 along c, with a harmonic mean of 20.1.", "The mean plasma frequency is 1.71 eV for the majority spin and 3.71 eV for the minority spin, which add in squares. In these sums the two spins have 0.04 and 0.23 states per eV and atom, with root-mean-square velocities of 6.80 and 5.94 × 10⁵ m/s. With one relaxation time, the current's spin polarisation is 65%, in favour of the minority spin."]}, "run_times": {"this_property": ["r²SCAN single point with band energies, 3 runs (4 atoms, 3,528 k-points, spin-polarised): from 9 s (bands at 128 k-points) to 10 s (bands at 320 k-points) on 16 vCPUs (AMD EPYC), summing to 29 s.", "BoltzTraP2, band interpolation and Boltzmann transport, 2 runs (4 atoms, 10 bands): 19 s (128 irreducible k-points) and 22 s (294 irreducible k-points) on 4 vCPUs (Intel Xeon).", "Together these used 10 vCPU-minutes."]}}